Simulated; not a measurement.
{"formula": "InCrSeF2", "space_group": "P4/mmm", "property": "plasma frequency and Fermi velocity", "method": {"name": "r²SCAN", "program": "The DFT code and BoltzTraP2 26.3.1", "known_error": "In our tests on 28 metals, its plasma frequencies missed the measured ones by 13% in the median and were mostly too high, most of all in the magnets Fe and FeSn, at 1.7 and 2.6 times the measured."}, "notes": ["BoltzTraP2 interpolated the bands from 224 irreducible k-points. The sums over the Fermi surface are at 300 K, without spin–orbit coupling. The plasma frequency is Drude's, unscreened. All electrons are taken to have one mean free path λ, which isn't calculated. Correlations that make electrons heavier are left out.", "These are the figures of the magnetic order that is given, and can change much with that order.", "The remaining notes are on the crystal's structure and ground state.", "Without a U, r²SCAN can turn an insulating oxide or halide with moments into a metal.", "r²SCAN can give a metal moments that are too large, or that the real one lacks, and can choose the wrong order."], "values": {"plasma_frequency_eV": 5.26, "rms_fermi_velocity_1e5_m_per_s": 8.14, "resistivity_times_mean_free_path_1e-16_ohm_m2": 16.4, "lowest_plasma_frequency_eV": 2.93, "highest_plasma_frequency_eV": 6.1, "resistivity_times_mean_free_path_along_best_axis_1e-16_ohm_m2": 12.6, "resistivity_times_mean_free_path_along_worst_axis_1e-16_ohm_m2": 40.6, "spin_polarisation_of_current_percent": 7}, "structure": {"cell": {"a": 4.016, "c": 5.492}, "sites": [["In", "1a", 0, 0, 0], ["Cr", "1d", 0.5, 0.5, 0.5], ["Se", "1c", 0.5, 0.5, 0], ["F", "2e", 0, 0.5, 0.5]], "relaxed_in": "r²SCAN", "starting_structure": "a calculated one from the Alexandria database"}, "ground_state": {"method": "r²SCAN", "program": "dft", "energy_above_hull_meV_per_atom": 157, "magnetic_order": "ferromagnetic"}, "notes_on_the_results": {"notes": ["The plasma frequency is 6.10 eV in the ab plane and 2.93 along c, with a root mean square of 5.26.", "The resistivity times λ is 12.6 × 10⁻¹⁶ Ω m² in the ab plane and 40.6 along c, with a harmonic mean of 16.4.", "The mean plasma frequency is 3.84 eV for the majority spin and 3.59 eV for the minority spin, which add in squares. In these sums the two spins have 0.21 and 0.07 states per eV and atom, with root-mean-square velocities of 6.83 and 11.3 × 10⁵ m/s. With one relaxation time, the current's spin polarisation is 7%, in favour of the majority spin."]}, "run_times": {"this_property": ["r²SCAN single point with band energies (5 atoms, 1,008 k-points, bands at 90 k-points, spin-polarised): 25 s on 4 vCPUs (Intel Xeon).", "r²SCAN single point with band energies, 2 runs (5 atoms, 1,008 k-points, spin-polarised): 10 s (bands at 224 k-points) and 10 s (bands at 320 k-points) on 16 vCPUs (AMD EPYC).", "BoltzTraP2, band interpolation and Boltzmann transport, 2 runs (5 atoms, 4 bands): 10 s (224 irreducible k-points) and 12 s (90 irreducible k-points) on 4 vCPUs (AMD EPYC).", "Together these used 8.5 vCPU-minutes."]}}